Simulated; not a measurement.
{"formula": "Zr3AuIn2", "space_group": "P4/mmm", "property": "plasma frequency and Fermi velocity", "method": {"name": "r²SCAN", "program": "The DFT code and BoltzTraP2 26.3.1", "known_error": "In our tests on 28 metals, its plasma frequencies missed the measured ones by 13% in the median and were mostly too high, most of all in the magnets Fe and FeSn, at 1.7 and 2.6 times the measured."}, "notes": ["BoltzTraP2 interpolated the bands from 180 irreducible k-points. The sums over the Fermi surface are at 300 K, without spin–orbit coupling. The plasma frequency is Drude's, unscreened. All electrons are taken to have one mean free path λ, which isn't calculated. Correlations that make electrons heavier are left out."], "structure": {"cell": {"a": 3.137, "c": 12.85}, "sites": [["Zr", "1a", 0, 0, 0], ["Zr", "2g", 0, 0, 0.3459], ["Au", "1d", 0.5, 0.5, 0.5], ["In", "2h", 0.5, 0.5, 0.173]], "relaxed_in": "r²SCAN", "starting_structure": "a calculated one from the Alexandria database"}, "values": {"plasma_frequency_eV": 4.35, "rms_fermi_velocity_1e5_m_per_s": 4.86, "resistivity_times_mean_free_path_1e-16_ohm_m2": 13.4, "lowest_plasma_frequency_eV": 3.7, "highest_plasma_frequency_eV": 4.64, "resistivity_times_mean_free_path_along_best_axis_1e-16_ohm_m2": 11.6, "resistivity_times_mean_free_path_along_worst_axis_1e-16_ohm_m2": 19.5}, "ground_state": {"method": "r²SCAN", "program": "dft", "energy_above_hull_meV_per_atom": 13, "magnetic_order": "none"}, "notes_on_the_results": {"notes": ["The plasma frequency is 4.64 eV in the ab plane and 3.70 along c, with a root mean square of 4.35. On their own k-mesh, these sums have 0.65 states per eV and atom at the Fermi level.", "The resistivity times λ is 11.6 × 10⁻¹⁶ Ω m² in the ab plane and 19.5 along c, with a harmonic mean of 13.4."]}, "run_times": {"this_property": ["r²SCAN single point with band energies, 2 runs (6 atoms, 324 k-points): 11 s (bands at 77 k-points) and 15 s (bands at 180 k-points) on 4 vCPUs (AMD EPYC).", "r²SCAN single point with band energies (6 atoms, 324 k-points, bands at 320 k-points): 8 s on 16 vCPUs (AMD EPYC).", "BoltzTraP2, band interpolation and Boltzmann transport, 2 runs (6 atoms): 9 s (6 bands, 77 irreducible k-points) and 9 s (7 bands, 180 irreducible k-points) on 4 vCPUs (AMD EPYC).", "Together these used 5.1 vCPU-minutes."]}}